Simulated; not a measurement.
{"formula": "Mg2TeSe", "space_group": "P3m1", "property": "point defect", "of": {"defect": "Se vacancy"}, "method": {"name": "r²SCAN+rVV10 supercell at one k-point, searched from several starting structures in PBEsol, corrected for its size, and set against HSE06's band edges", "program": "VASP 6.6.1, with our DFT code for the band edges and the permittivity, and pydefect 0.10.1 for the correction", "known_error": "Seven anion vacancies' levels were 0.6 eV from measured ones on average; formation energies were 0.5 eV off for Schottky and Frenkel pairs, nearly all in halides, and a like calculation of neutral oxygen vacancies was 0.8 eV off."}, "notes": ["Charges from +2 to −2 were calculated, in a supercell of 48 atoms whose images lie 11.3 Å apart. There, at one mean-value k-point, away from Γ, VASP relaxed 14 defect structures with PBEsol, and then, with r²SCAN+rVV10, the best at each charge that the defect held. A relaxation stops, often at its first step in the second functional, once it is predicted to gain under 4 meV more in the first or 8 meV in the second, and that gain is counted. One that runs out of steps may have up to 50 meV left. The size correction (after Kumagai and Oba) uses a static permittivity of 7.0 to 7.5 by axis.", "The remaining notes are on the crystal's structure and ground state.", "The gap in r²SCAN+rVV10 is typically 20 to 30% too narrow, by our tests.", "With spin–orbit coupling a gap in r²SCAN+rVV10 is usually too narrow, so it needn't be nearer the real one than the gap without."], "caution": "Some of these results are doubtful; see the notes after them.", "structure": {"cell": {"a": 4.38, "c": 7.116}, "sites": [["Mg", "1a", 0, 0, 0], ["Mg", "1b", "1/3", "2/3", 0.4598], ["Te", "1a", 0, 0, 0.6073], ["Se", "1b", "1/3", "2/3", 0.0989]], "relaxed_in": "r²SCAN+rVV10", "starting_structure": "a calculated one from the Alexandria database"}, "values": {"host_band_gap_eV": 2.67, "stable_charges": [2, 0], "transition_levels": [{"charges": "+2/0", "above_valence_band_eV": 1.39, "below_conduction_band_eV": 1.27}], "formation_energy_with_fermi_level_at_valence_band_top_eV": {"+2": -1.15, "+1": 0.39, "0": 1.64, "-1": 4.36, "-2": 7.6}, "formation_energy_with_fermi_level_in_mid_gap_eV": 1.51, "growth_for_these_energies": {"favours_the_defect": "most", "chemical_potentials_from_elements_at_0_K_eV": {"Se": -2.95}, "in_equilibrium_with": ["the phases into which the crystal would decompose, in its place", "elemental Mg", "solid MgSe from the Materials Project"]}, "opposite_growth": {"chemical_potentials_from_elements_at_0_K_eV": {"Se": -0.98}, "in_equilibrium_with": ["the phases into which the crystal would decompose, in its place", "solid MgSe from the Materials Project", "solid MgTe from the Materials Project", "solid MgTe₂ from the Materials Project"], "adds_to_formation_energy_eV": 1.97}, "capture_of_a_carrier": {"charge_before": 1, "captures": "electron", "zero_phonon_line_eV": 1.42, "relaxation_energy_eV": 0.87, "mean_phonon_energy_meV": 19, "huang_rhys_factor": 46.0, "classical_barrier_to_nonradiative_capture_eV": 0.09, "emission_peak_if_radiative_eV": 0.56, "emission_width_at_300_K_eV": 0.51}}, "ground_state": {"method": "r²SCAN+rVV10", "program": "our DFT code", "energy_above_hull_meV_per_atom": 35, "magnetic_order": "none"}, "notes_on_the_results": {"notes": ["Aligned by the mean electrostatic potential, HSE06's valence-band top lies 0.28 eV below r²SCAN+rVV10's, and its conduction-band bottom 0.02 eV above r²SCAN+rVV10's, whose gap is 2.36 eV with the supercell's settings. These values leave out spin–orbit coupling, which narrows the ground state's gap by 0.26 eV. Unless it is said below, a deep level stays put while those edges move, so its depth changes by that edge's shift.", "The level (+2/0) takes more than one electron at once (negative U), and there the charge +1 lies 0.15 eV higher. No negative state was found to be stable in the gap (though the crossing (0/−1) lies only 0.06 eV inside the conduction band).", "At a charge of +2, one Mg atom nearby moves 1.5 Å away from the site, and then has 3 Te at 2.67 Å and 1 Se at 2.91 Å, while 3 other Mg atoms move 0.8 Å away from the site. At a charge of 0, its 4 nearest Mg (at first 2.57 to 2.63 Å away) move by 0.1 to 0.6 Å inwards.", "At a charge of −2 it or the atoms near it can rearrange, but the best such structure that was found misses being stable by 0.64 eV where it comes nearest: its 4 nearest Mg (at first 2.57 to 2.63 Å away) move by 0.2 to 0.7 Å inwards.", "These energies put the crystal 35 meV per atom above its competing phases of other formulas, so it is taken as level with them, which narrows the chemical potentials' range or fixes them.", "At a charge of +1 the defect can capture an electron from the conduction-band bottom, which frees 1.42 eV. The atoms then move, by 5.6 amu^½ Å in mass-weighted distance, and give 0.87 eV to phonons, so the emission peaks at 0.56 eV. Of that relaxation, 0.12 eV is the correction for the cell's size, mostly for the ions' polarisation beyond it. The motion and its forces are only those within the cell. By the forces that set off that motion, the phonons' mean energy is 19 meV, and so the Huang–Rhys factor is 46. That makes the band 0.30 eV wide at half its height in the cold, and 0.51 eV at 300 K. The two states' parabolas cross 0.09 eV up, which is the classical barrier to capture without light. Any error in HSE06's gap passes into these energies. This capture is at the level (+1/0), 1.24 eV above the valence-band top and 1.42 eV below the conduction-band bottom. That isn't among the levels above, since the state at a charge of +1 misses being stable by 0.15 eV where it comes nearest. In that state, with one unpaired electron and 36% of the atoms' spin on one Mg and two Te, its 4 nearest Mg (at first 2.57 to 2.63 Å away) move by up to 0.4 Å outwards and 0.2 Å inwards. Stiff modes rule the phonons' mean energy, so the Huang–Rhys factor is a lower bound. In our tests in GaN, this method's emission peaks were 0.15 to 0.9 eV too low.", "With the Fermi level less than 0.58 eV above the valence-band top its energy is below zero, so it would form until it had pushed the Fermi level back.", "Only the nearest neighbours are listed, so longer bonds may be left out. HSE06 often makes so wide a gap too narrow, by a few tenths of an eV or, in the widest, by over 2 eV, so levels may lie further from one edge or both than is given, and one just inside the true gap may be missed. The edges' error also passes into the formation energies of charged states, and of those with a shallow or localised carrier.", "The remaining notes are on the crystal's structure and ground state.", "Another structure of this formula, one from Alexandria in space group I-42d, lies 12 meV per atom below the crystal."]}, "run_times": {"this_property": ["Our DFT code, r²SCAN single point, 2 runs (4 atoms): 6 s (108 k-points) and 11 s (450 k-points) on 4 vCPUs (AMD EPYC).", "Our DFT code, r²SCAN single point with band energies, 2 runs (4 atoms, 108 k-points): 6 s (bands at 7 k-points) and 11 s (bands at 68 k-points) on 4 vCPUs (AMD EPYC).", "Our DFT code, HSE06 single point (4 atoms, 108 k-points): 12 s on 16 vCPUs (AMD EPYC).", "Our DFT code, r²SCAN single point with band energies (4 atoms, 196 k-points, bands at 4 k-points): 8 s on 4 vCPUs (Intel Xeon).", "Our DFT code, r²SCAN DFPT Γ-point phonons, permittivity and Born charges with their ground state (4 atoms, 144 k-points, further k-points of its own for the field's response): 42 s on 4 vCPUs (AMD EPYC).", "pydefect, finite-size charge corrections, 15 runs: 2 to 3 s each on 4 vCPUs, summing to 31 s.", "Its runs, timed or not, include those on the perfect crystal, and any on an element, but not those behind its hull of competing phases."]}}